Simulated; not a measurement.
{"material": "amorphous Si₈₈Li₁₂ oxide", "family": "silicate glasses and oxynitrides", "design": {"base": "Si", "second": "Li", "second_percent": 12, "third": null, "third_percent": 0, "fourth": null, "fourth_percent": 0, "nitrogen": 0}, "nominal_atomic_percent": {"Li": 4.26, "O": 64.54, "Si": 31.21}, "method": "One cell of this glass, which learned potentials quenched from the melt and DFT then relaxed. One cell's values scatter about the glass's. Springs kept the hot anions from pairing. So fast a quench leaves more disorder than a real glass has, and the composition may really crystallise or unmix. VASP then calculated the cells in r²SCAN+rVV10 at one k-point, without spin. A cell counts as relaxed if no force is over 0.15 eV/Å. A learned potential proposes how the ions follow a strain or a field, and directions in which it slides are pinned. That can leave one cell's modulus a fifth too high. The moduli are Voigt's averages, an upper bound. Neighbours are counted within 1.32 times the cation's usual distance to its three nearest anions, and their means are over the cations. The mean bond length averages each kind of bond's median. The formation energy is from the elements' crystals and molecules, whose runs had their own cutoff and k-meshes, with no correction. The electrons' responses are plain r²SCAN's. The spectrum is of independent electrons on a finer mesh, with the empty bands raised by HSE06's shift. Tauc's line is fitted where α is 30,000 to 200,000 per cm, and no gap is given where it ends well below the cells' lowest transitions. The index is at 633 nm, from ε∞ in a finite field, with that spectrum's dispersion.", "check_against_measurements": {"summary": "Against measurements on dense films and bulk glasses of oxides and oxynitrides, this method's mean error, and its root-mean-square error in a change, were: density 1% low and 5% (45 cases); Young's modulus 18% low and 21% (29 cases); index 1% high and 3% (34 cases); dielectric constant κ 3% low and 37% (76 cases); Tauc gap 13% low and 23% (31 cases, and 1 with no value). Over amorphous materials of all sorts, they were 1% high and 2% for 50 bond lengths, and 1% high and 13% for 53 coordination numbers. No formation energy or thermal conductivity was compared.", "properties": {"density": {"bar": "met", "least_change_taken_as_resolved": "12%"}, "Young's modulus": {"bar": "missed, with an error in a change of 21% (23% among films), against a bar of 11% and 64% for predicting no change", "least_change_taken_as_resolved": "26%"}, "refractive index": {"bar": "missed, with an error in a change of 4.1% among films, against a bar of 3.5% and 19% for predicting no change", "least_change_taken_as_resolved": "7%"}, "dielectric constant κ": {"bar": "missed, with an error in a change of 37% (45% among films), against a bar of 15% and 90% for predicting no change", "least_change_taken_as_resolved": "57%"}, "Tauc gap": {"bar": "missed, with an error in a change of 23%, against a bar of 9% and 39% for predicting no change", "least_change_taken_as_resolved": "26%"}, "mean bond length": {"bar": "missed, with an error in a change of 2.7% among films, against a bar of 2% and 22% for predicting no change", "least_change_taken_as_resolved": "4%"}, "mean coordination number": {"bar": "missed, with an error in a change of 13% (15% among films), against a bar of 10% and 69% for predicting no change", "least_change_taken_as_resolved": "17%"}}}, "atoms_in_the_cell": {"Li": 4, "O": 64, "Si": 31}, "density_g_per_cm3": 2.214, "youngs_modulus_gpa": 57.422, "mean_coordination": 3.857, "mean_bond_length_angstrom": 1.642, "formation_energy_ev_per_atom": -2.914, "static_dielectric_constant": 4.28, "refractive_index": 1.472, "tauc_gap_ev": 7.343, "bulk_modulus_gpa": 36.303, "shear_modulus_gpa": 23.222, "electronic_dielectric_constant": 2.144, "hse06_gap_between_levels_at_gamma_ev": 5.704, "failures": [], "structure_from_the_learned_potential": {"cubic_cell_side_angstrom": 11.282, "positions_angstrom": {"Li": [[9.05, 3.614, 6.877], [2.85, 2.271, 5.149], [1.535, 0.032, 3.356], [6.919, 5.064, 7.024]], "O": [[6.01, 2.501, 2.407], [1.93, 3.061, 9.892], [8.831, 11.063, 5.057], [0.003, 1.573, 10.406], [7.301, 2.667, 0.133], [10.07, 0.245, 2.881], [6.709, 10.956, 9.655], [6.529, 2.122, 8.942], [3.112, 3.895, 2.169], [2.505, 9.827, 6.151], [3.622, 9.172, 8.453], [2.531, 1.182, 0.245], [5.661, 5.944, 8.157], [3.113, 5.58, 4.187], [2.449, 5.064, 8.228], [7.339, 7.266, 6.084], [1.117, 5.319, 6.063], [0.394, 6.753, 8.29], [0.808, 6.719, 3.952], [8.205, 9.559, 2.226], [4.503, 3.838, 9.379], [1.03, 4.069, 3.691], [7.727, 0.666, 1.609], [5.238, 1.005, 0.477], [3.662, 10.361, 10.807], [8.75, 5.335, 7.209], [10.628, 1.647, 5.335], [7.297, 3.234, 6.543], [2.667, 5.274, 10.831], [7.654, 0.278, 7.312], [10.603, 2.462, 7.882], [5.389, 3.413, 4.724], [9.908, 5.531, 3.221], [9.297, 7.868, 7.804], [6.404, 1.074, 5.211], [8.947, 1.049, 9.395], [0.658, 0.3, 7.205], [4.785, 8.315, 6.22], [10.072, 8.174, 3.22], [0.214, 9.06, 7.123], [8.684, 4.72, 0.978], [4.804, 2.342, 7.015], [10.775, 8.897, 9.707], [7.633, 4.334, 3.392], [5.323, 5.099, 2.75], [0.911, 2.883, 1.242], [9.694, 7.951, 0.681], [3.152, 7.831, 10.7], [6.681, 8.941, 7.97], [2.533, 7.314, 6.898], [3.466, 6.521, 1.692], [0.277, 10.564, 4.836], [5.56, 8.697, 10.268], [9.475, 3.489, 10.073], [8.193, 8.924, 10.166], [9.927, 6.96, 5.487], [6.713, 9.778, 5.521], [9.742, 10.541, 0.395], [4.074, 1.26, 9.377], [5.098, 5.998, 10.891], [7.906, 6.859, 2.317], [2.129, 1.699, 3.388], [7.194, 4.799, 10.023], [1.659, 2.605, 6.419]], "Si": [[1.777, 3.051, 2.64], [2.831, 4.319, 9.562], [0.936, 10.253, 6.349], [6.557, 1.676, 1.149], [6.067, 2.519, 5.917], [0.342, 1.841, 6.694], [1.321, 2.186, 11.124], [3.384, 8.66, 6.928], [3.995, 9.016, 10.012], [4.97, 2.355, 8.621], [8.96, 10.938, 1.788], [7.477, 0.81, 8.809], [3.618, 6.454, 0.095], [3.922, 0.653, 10.887], [6.372, 8.506, 6.457], [7.392, 11.2, 5.762], [8.503, 5.335, 2.46], [3.731, 5.288, 2.717], [10.13, 2.151, 9.421], [1.527, 5.376, 4.506], [1.583, 6.121, 7.379], [8.912, 8.114, 2.1], [6.102, 3.813, 3.326], [10.492, 6.838, 4.007], [8.824, 6.787, 6.668], [8.185, 3.928, 10.948], [9.639, 9.119, 10.842], [6.815, 9.342, 9.499], [5.759, 5.342, 9.569], [10.813, 8.14, 8.256], [10.248, 0.286, 4.528]]}}, "structure_relaxed_by_dft": {"cubic_cell_side_angstrom": 11.297, "positions_angstrom": {"Li": [[9.073, 3.623, 6.869], [2.837, 2.268, 5.157], [1.596, 11.261, 3.391], [6.927, 5.078, 7.022]], "O": [[6.032, 2.503, 2.414], [1.922, 3.07, 9.906], [8.855, 11.087, 5.079], [11.294, 1.574, 10.414], [7.313, 2.674, 0.131], [10.065, 0.259, 2.887], [6.706, 10.966, 9.669], [6.53, 2.125, 8.962], [3.117, 3.877, 2.17], [2.501, 9.845, 6.168], [3.619, 9.188, 8.468], [2.532, 1.183, 0.23], [5.667, 5.939, 8.159], [3.121, 5.574, 4.187], [2.458, 5.075, 8.237], [7.354, 7.282, 6.085], [1.124, 5.334, 6.066], [0.399, 6.765, 8.297], [0.818, 6.729, 3.951], [8.216, 9.575, 2.234], [4.503, 3.84, 9.388], [1.035, 4.074, 3.689], [7.726, 0.66, 1.595], [5.237, 1.031, 0.471], [3.691, 10.378, 10.816], [8.763, 5.348, 7.212], [10.652, 1.656, 5.34], [7.303, 3.237, 6.57], [2.662, 5.281, 10.838], [7.658, 0.277, 7.329], [10.605, 2.46, 7.89], [5.406, 3.42, 4.73], [9.926, 5.546, 3.226], [9.311, 7.882, 7.81], [6.425, 1.084, 5.219], [8.951, 1.05, 9.411], [0.651, 0.305, 7.213], [4.792, 8.347, 6.237], [10.086, 8.188, 3.232], [0.212, 9.078, 7.143], [8.692, 4.734, 0.979], [4.812, 2.342, 7.021], [10.788, 8.905, 9.723], [7.648, 4.346, 3.398], [5.328, 5.091, 2.741], [0.908, 2.877, 1.244], [9.705, 7.967, 0.689], [3.158, 7.844, 10.719], [6.699, 8.946, 7.981], [2.541, 7.326, 6.908], [3.461, 6.511, 1.692], [0.275, 10.577, 4.846], [5.571, 8.692, 10.272], [9.484, 3.493, 10.085], [8.207, 8.942, 10.182], [9.953, 6.974, 5.497], [6.733, 9.796, 5.534], [9.754, 10.556, 0.399], [4.073, 1.262, 9.378], [5.093, 6.0, 10.898], [7.92, 6.871, 2.327], [2.119, 1.686, 3.403], [7.198, 4.808, 10.043], [1.658, 2.623, 6.446]], "Si": [[1.774, 3.04, 2.644], [2.829, 4.323, 9.571], [0.93, 10.269, 6.363], [6.564, 1.684, 1.143], [6.076, 2.527, 5.927], [0.341, 1.849, 6.706], [1.317, 2.184, 11.134], [3.386, 8.678, 6.942], [4.006, 9.025, 10.026], [4.973, 2.359, 8.63], [8.965, 10.956, 1.788], [7.477, 0.81, 8.826], [3.612, 6.458, 0.094], [3.928, 0.658, 10.891], [6.386, 8.523, 6.466], [7.411, 11.222, 5.775], [8.518, 5.345, 2.464], [3.734, 5.275, 2.713], [10.135, 2.151, 9.434], [1.534, 5.38, 4.507], [1.589, 6.131, 7.385], [8.924, 8.129, 2.111], [6.119, 3.817, 3.33], [10.514, 6.85, 4.014], [8.84, 6.802, 6.671], [8.194, 3.937, 10.962], [9.653, 9.132, 10.861], [6.827, 9.351, 9.511], [5.766, 5.35, 9.579], [10.825, 8.15, 8.271], [10.267, 0.296, 4.53]]}}, "run_times": ["melt and quench on the learned potential PET-MAD-S 1.6 (with VASP's single points, to correct its pressure), 6 runs (99 to 102 atoms): 6,516 to 7,664 s each on 4 vCPUs (AMD EPYC, Intel Xeon).", "r²SCAN+rVV10 relaxation in VASP, 6 runs (99 to 102 atoms): 218 to 592 s each on 16 vCPUs (AMD EPYC, Intel Xeon).", "r²SCAN response to a field in VASP, 4 runs (99 atoms): 587 to 1,632 s each on 16 vCPUs (AMD EPYC, Intel Xeon).", "r²SCAN response to a field in VASP (again, by damped steps, as the Born charges had missed their sum rule), 3 runs (99 atoms): 916 to 1,562 s each on 16 vCPUs (AMD EPYC, Intel Xeon).", "r²SCAN+rVV10 force constants in VASP, 4 runs (99 atoms): 451 to 1,027 s each on 16 vCPUs (AMD EPYC, Intel Xeon).", "r²SCAN+rVV10 elastic constants in VASP, 6 runs (99 to 102 atoms): 523 to 1,128 s each on 16 vCPUs (AMD EPYC, Intel Xeon).", "HSE06 levels in VASP, 4 runs (99 atoms): 113 to 153 s each on 16 vCPUs (AMD EPYC, Intel Xeon).", "r²SCAN optical spectrum in VASP, 4 runs (99 atoms): 320 to 1,031 s each on 16 vCPUs (AMD EPYC, Intel Xeon)."]}